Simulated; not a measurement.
{"formula": "MnPt4", "space_group": "C2/m", "property": "Bader charges", "method": {"name": "r²SCAN, with Bader's analysis of the density", "program": "our DFT code", "known_error": "In our tests on over 100 crystals, our DFT code's and VASP's mean charges of an element differed by 0.01 e in the median, and by about 0.3 e at most, in perchlorates, where our DFT code's match a calculation with all the electrons."}, "notes": ["Sites are numbered by element in the order of the structure's list, and are given only where an element's atoms differ by 0.05 e or more.", "A Bader charge is not an oxidation state: in a salt it's usually smaller, and in an alloy it also counts how the atoms share the space.", "Our own script averages the atoms' charges, and gives any maximum of the density on a bond between two like atoms of a non-metal or metalloid to those atoms.", "Electrons between the atoms, as in an electride, count as an atom's unless the density has a maximum there.", "The values leave out spin–orbit coupling.", "The remaining notes are on the crystal's structure and ground state.", "r²SCAN can give a metal moments that are too large, or that the real one lacks, and can choose the wrong order."], "caution": "The crystal's structure or ground state is in some doubt; see the notes after the results.", "structure": {"cell": {"a": 14.203, "b": 3.912, "c": 5.524, "beta": 101.09}, "sites": [["Mn", "4i", 0.3996, 0, 0.2007], ["Pt", "2a", 0, 0, 0], ["Pt", "2c", 0, 0, 0.5], ["Pt", "4i", 0.1957, 0, 0.5999], ["Pt", "4i", 0.2004, 0, 0.1001], ["Pt", "4i", 0.4006, 0, 0.7044]], "relaxed_in": "r²SCAN", "starting_structure": "a calculated one from the Alexandria database"}, "values": {"mean_charges_e": {"Mn": 1.13, "Pt": -0.28}, "charges_of_unlike_sites_e": {"Pt1": -0.34, "Pt2": -0.34, "Pt3": -0.22, "Pt4": -0.29, "Pt5": -0.28}, "mean_basin_volumes_Å3": {"Mn": 9.5, "Pt": 16.4}}, "ground_state": {"method": "r²SCAN", "program": "our DFT code", "energy_above_hull_meV_per_atom": 13, "magnetic_order": "antiferromagnetic"}, "notes_on_the_results": {"notes": ["The remaining notes are on the crystal's structure and ground state.", "The crystal's relaxation began in space group Imma with 10 atoms in the primitive cell, and didn't keep that symmetry.", "Against the structure on which the magnetic orders were first compared, the lowest one's relaxation strains the crystal by up to 10.2% and shifts atoms by up to 0.57 Å."]}, "run_times": {"this_property": ["Our DFT code, r²SCAN single point with Bader charges (40 atoms, 144 k-points, spin-polarised): 4.8 min on 16 vCPUs (Intel Xeon)."]}}